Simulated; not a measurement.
{"formula": "Cs2AgSbCl6", "space_group": "Fm-3m", "property": "the gap, split-off energies, and Rashba and valley splittings of an insulator", "method": {"name": "a study of the band edges with spin–orbit coupling, starting from the crystal as relaxed in r²SCAN+rVV10", "program": "dft", "settings": {"functional": "r2SCAN"}, "run_in": "r²SCAN with spin–orbit coupling", "as_run": ["The DFT code calculated the crystal again in r²SCAN with spin–orbit coupling, self-consistently and with no atom moved."], "in_general": "The DFT code finds the band edges self-consistently with spin–orbit coupling, on the ground state's structure. A Rashba or other linear coefficient is half the slope at which the spins' branches part, from where time reversal joins them. In r²SCAN, split-off energies lie typically 5% under the measurements in Carrier and Wei (arXiv:cond-mat/0403409). One giant Rashba splitting matches Sakano's photoemission (arXiv:1205.3005). The gaps are too narrow. The DFT code gives the levels and spins. Our own scripts take their differences and slopes, and take the crystal field out of a split-off energy by Hopfield's model."}, "notes": ["The DFT code calculated the crystal again in r²SCAN with spin–orbit coupling, self-consistently and with no atom moved.", "The crystal has an inversion, which with time reversal keeps every level twofold, so no band's spins are split."], "structure": {"cell": {"a": 10.616}, "sites": [["Cs", "8c", 0.25, 0.25, 0.25], ["Ag", "4a", 0, 0, 0], ["Sb", "4b", 0.5, 0.5, 0.5], ["Cl", "24e", 0.2512, 0, 0]], "relaxed_in": "r²SCAN+rVV10", "starting_structure": "a measured one from the Crystallography Open Database"}, "values": {"band_gap_with_spin–orbit_coupling_in_r²SCAN_in_eV": 1.54, "split-off_energy_of_the_valence_edge_in_r²SCAN_in_eV": null, "spin_splitting_at_the_valence_edge_in_r²SCAN_in_meV": 0, "linear_coefficient_of_the_valence_edge's_spin_splitting_in_r²SCAN_in_eV_Å": 0, "share_of_Rashba's_pattern_in_the_valence_edge's_spins_in_r²SCAN_in_%": 0, "share_of_the_valence_edge's_spins_on_one_axis_in_r²SCAN_in_%": null, "overall_share_of_the_valence_edge's_spins_on_one_axis_in_r²SCAN_in_%": null, "split-off_energy_of_the_conduction_edge_in_r²SCAN_in_eV": null, "spin_splitting_at_the_conduction_edge_in_r²SCAN_in_meV": 0, "linear_coefficient_of_the_conduction_edge's_spin_splitting_in_r²SCAN_in_eV_Å": 0, "share_of_Rashba's_pattern_in_the_conduction_edge's_spins_in_r²SCAN_in_%": 0, "share_of_the_conduction_edge's_spins_on_one_axis_in_r²SCAN_in_%": null, "overall_share_of_the_conduction_edge's_spins_on_one_axis_in_r²SCAN_in_%": null, "valley_splitting_of_the_valence_edge_in_r²SCAN_in_meV": 0}, "notes_on_the_results": {"notes": ["Band gap with the coupling: 1.54 eV, indirect, from X to L, against 1.58 eV without it.", "Without the coupling, neither edge is a threefold level that lies clear of the other bands, so no split-off energy is given."]}, "run_times": {"this_calculation": ["r²SCAN single point, 2 runs (10 atoms): 5 s (3×3×3 k-mesh) and 6 s (5×5×5 k-mesh) on 4 vCPUs (AMD EPYC).", "r²SCAN single point with band energies, 2 runs (10 atoms, 3×3×3 k-mesh): 8 s (bands at 22 k-points) and 8 s (bands at 14 k-points) on 4 vCPUs (AMD EPYC).", "r²SCAN+SOC single point with band energies (10 atoms, 3×3×3 k-mesh, with a search for the band edges over many further k-points): 10 s on 16 vCPUs (AMD EPYC).", "Together these used 4.5 vCPU-minutes."]}}